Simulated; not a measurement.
{"formula": "Mn3Sb(PO4)4", "space_group": "Cm", "property": "effective masses", "method": {"name": "r²SCAN+U without spin–orbit coupling or phonons, as the bare bands' conductivity masses, averaged over each edge's carriers at 300 K", "program": "The DFT code and BoltzTraP2 26.3.1", "known_error": "Our tests don't cover masses that fail their checks, or that are from a gap under 0.1 eV."}, "notes": ["Values are capped at 50 mₑ. A heavier mass is only rough, and the interpolation's noise can make it far too light.", "These masses can depend strongly on the U, and with the same U two codes differed by a quarter in one of our tests. Real carriers in such a crystal may hop as small polarons, which are left out.", "The remaining notes are on the crystal's structure and ground state.", "In our tests on oxides, the gap in r²SCAN with a U missed measured ones by 0.5 eV on average, and was about as often too wide as too narrow.", "r²SCAN+U can choose the wrong magnetic order, or give one to a crystal that really has none."], "caution": "Some of these results are doubtful; see the notes after them.", "values": {"electron_mass_mₑ": null, "hole_mass_mₑ": null}, "structure": {"cell": {"a": 9.775, "b": 12.173, "c": 9.841, "beta": 92.11}, "sites": [["Mn", "2a", 0, 0, 0], ["Mn", "2a", 0.4921, 0, 0.0058], ["Mn", "4b", 0.0825, 0.2498, 0.4378], ["Mn", "4b", 0.2515, 0.2502, 0.933], ["Sb", "2a", 0.3164, 0, 0.5044], ["Sb", "2a", 0.8343, 0, 0.5156], ["P", "2a", 0.1081, 0, 0.2999], ["P", "2a", 0.2324, 0, 0.8183], ["P", "2a", 0.5983, 0, 0.3211], ["P", "2a", 0.7305, 0, 0.8231], ["P", "4b", 0.3481, 0.2379, 0.6374], ["P", "4b", 0.4955, 0.25, 0.1146], ["O", "2a", 0.1391, 0, 0.1509], ["O", "2a", 0.1958, 0, 0.6604], ["O", "2a", 0.3879, 0, 0.838], ["O", "2a", 0.444, 0, 0.3542], ["O", "2a", 0.6071, 0, 0.1684], ["O", "2a", 0.6906, 0, 0.6707], ["O", "2a", 0.8879, 0, 0.8372], ["O", "2a", 0.9577, 0, 0.3216], ["O", "4b", 0.1502, 0.25, 0.0907], ["O", "4b", 0.1752, 0.4024, 0.391], ["O", "4b", 0.1654, 0.1007, 0.8821], ["O", "4b", 0.1677, 0.3995, 0.8936], ["O", "4b", 0.1878, 0.0956, 0.3836], ["O", "4b", 0.1964, 0.2402, 0.6087], ["O", "4b", 0.378, 0.2467, 0.7898], ["O", "4b", 0.4144, 0.1271, 0.5795], ["O", "4b", 0.4259, 0.3238, 0.5563], ["O", "4b", 0.4213, 0.1504, 0.0445], ["O", "4b", 0.4243, 0.3507, 0.0461], ["O", "4b", 0.4736, 0.2483, 0.2658]], "relaxed_in": "r²SCAN+U (U = 1.7 eV on Mn)", "starting_structure": "a calculated one from the Materials Project"}, "ground_state": {"method": "r²SCAN+U", "program": "dft", "energy_above_hull_meV_per_atom": 69, "magnetic_order": "antiferromagnetic", "kind_of_order_is_decided_in_this_method": false}, "notes_on_the_results": {"notes": ["Carrier masses, by BoltzTraP2 on the DFT code's bands in r²SCAN+U without spin–orbit coupling, whose gap is 0.05 eV. They are averaged over the carriers in all of a band edge's valleys at 300 K, with one relaxation time. The figures in these notes are only a guide, and aren't given as values.", "Electrons: 1.08 mₑ along b, 15.6 along c and 1500 normal to the bc plane, with a harmonic mean of 3.04. Their density-of-states mass, with all bands and valleys, is 4.73 mₑ. At the edge's own wavevector, the next band of its spin lies 0.23 eV higher. Among the states within 0.1 eV of the edge, that vertical distance falls to about 0.12 eV.", "Holes: 1.53 mₑ along b, 12.1 along c and 1200 normal to the bc plane, with a harmonic mean of 4.07. Their density-of-states mass, with all bands and valleys, is 5.05 mₑ. At the edge's own wavevector, the next band of its spin lies 0.39 eV lower. Among the states within 0.1 eV of the edge, that vertical distance falls to about 0.15 eV.", "The magnetic cell is twice as large as the crystal's primitive cell. That folds the bands, so the next band can be the same one, brought from another wavevector.", "With a gap under 0.1 eV the masses are unsure, since a slight error in the levels could close it, or change a light mass greatly.", "The remaining notes are on the crystal's structure and ground state.", "The magnetic order is undecided, since the lowest states are too close to rank with confidence.", "The ground state's band edges weren't searched for again with spin–orbit coupling, so its gap with that may be too wide."]}, "run_times": {"this_property": ["r²SCAN+U single point with band energies, 8 runs (96 atoms, 96 k-points, spin-polarised): from 4.2 min (bands at 20 k-points) to 21 min (bands at 160 k-points) on 16 vCPUs, summing to 1.9 h.", "BoltzTraP2, band interpolation and Boltzmann transport (96 atoms, 12 bands, 389 irreducible k-points): 3 s on 4 vCPUs (AMD EPYC).", "Together these used 30 vCPU-hours."]}}